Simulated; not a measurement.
{"formula": "SrMgAuSn2", "space_group": "I-4m2", "property": "relaxed structure and formation energy", "method": {"name": "r²SCAN", "program": "dft", "known_error": "On alloys and other crystals with few anions or none in our tests, it missed measured formation enthalpies by 0.05 eV per atom and volumes by 1.5% on average. Its competing phases and elements may have used any of our builds. Put on one zero, their energies agreed within 0.13 meV per atom in nine of ten, but about one magnetic run in fifty ended in another state."}, "notes": ["A learned potential took the relaxation's first steps, and DFT finished it. No distortion of lower symmetry was looked for, except any that an order of spins or orbitals brings, so the crystal may be unstable against one.", "The values with spin–orbit coupling rest on a further run, with no atom moved. All the others leave it out.", "The hull is built from a list of measured and predicted phases of these elements, in the same method. Most of those were relaxed by a learned potential and then loosely by DFT, which in a few left the potential's cell as it was.", "In our tests the cohesive energies of 22 transition metals missed by 0.4 eV per atom on average, and a compound carries its elements' errors in proportion.", "The states at the Fermi level are averaged over about 0.1 eV.", "The formation energy is relative to fcc Sr (ferromagnetic in r²SCAN, unlike the real metal; the moments lower that metal by about 8 meV per Sr atom), hcp Mg, fcc Au and grey Sn.", "Our list of phases has no other structure of this formula, so none was compared.", "r²SCAN puts grey tin, the reference for Sn, about 0.1 eV per atom too far below white tin, the metal (against the real difference in Mehl et al., arXiv:2010.07168). So a metal's formation energy can be about 0.1 eV too high for each Sn atom, as our fit to measured intermetallics also finds, with a wide scatter. That changes its energy above the hull only where elemental Sn is a competing phase."], "structure": {"cell": {"a": 4.61, "c": 12.251}, "sites": [["Sr", "2a", 0, 0, 0], ["Mg", "2c", 0, 0.5, 0.25], ["Au", "2d", 0, 0.5, 0.75], ["Sn", "4e", 0, 0, 0.3841]], "relaxed_in": "r²SCAN", "before_relaxation": {"source": "a calculated one from the Alexandria database", "space_group": "I-4m2", "cell": {"a": 4.648, "c": 12.314}, "sites": [["Sr", "2a", 0, 0, 0], ["Mg", "2c", 0, 0.5, 0.25], ["Au", "2d", 0, 0.5, 0.75], ["Sn", "4e", 0, 0, 0.3839]]}}, "values": {"formation_energy_eV_per_atom": -0.559, "energy_above_hull_meV_per_atom": 48, "cohesive_energy_eV_per_atom": 3.25, "band_gap_eV": 0.0, "states_at_fermi_level_per_eV_per_atom": 0.22, "unenhanced_sommerfeld_coefficient_mJ_per_K2_per_mol_of_atoms": 0.52, "density_g_per_cm3": 6.97, "volume_Å3_per_atom": 26.04, "magnetic_order": "none", "formation_energy_with_spin_orbit_eV_per_atom": -0.564, "band_gap_with_spin_orbit_eV": 0.0, "states_at_fermi_level_with_spin_orbit_per_eV_per_atom": 0.22, "dimensions_of_bonding": 3, "is_polar": false, "nearest_neighbours_Å": {"Au–Sn": 2.83, "Mg–Sn": 2.83, "Sr–Sn": 3.56}, "neighbours": {"Sr": "8 Sn at 3.56 Å, 4 Mg at 3.83 Å and 4 Au at 3.83 Å", "Mg": "4 Sn at 2.83 Å, 4 Au at 3.26 Å and 4 Sr at 3.83 Å", "Au": "4 Sn at 2.83 Å, 4 Mg at 3.26 Å and 4 Sr at 3.83 Å", "Sn": "2 Mg at 2.83 Å, 2 Au at 2.83 Å, 1 Sn at 2.84 Å and 4 Sr at 3.56 Å"}, "lowest_mixture_of_other_formulas": [{"formula": "MgAuSn", "space_group": "F-43m", "share_of_atoms": 0.36, "formation_energy_eV_per_atom": -0.473, "structure_is_from": "the Materials Project"}, {"formula": "SrAuSn", "space_group": "Pnma", "share_of_atoms": 0.24, "formation_energy_eV_per_atom": -0.815, "structure_is_from": "the Materials Project"}, {"formula": "Sr3Mg4Sn4", "space_group": "Immm", "share_of_atoms": 0.22, "formation_energy_eV_per_atom": -0.601, "structure_is_from": "Alexandria"}, {"formula": "SrSn2", "space_group": "P6_3mc", "share_of_atoms": 0.18, "formation_energy_eV_per_atom": -0.604, "structure_is_by_analogy": true}], "energy_above_that_mixture_meV_per_atom": 48}, "notes_on_the_results": {"notes": ["No moments survive from a start with parallel spins."]}, "run_times": {"relaxation_and_ground_state": ["The learned potential PET-MAD, first guess at the structure, which DFT may not use (5 atoms): 10 s on 4 vCPUs (Intel Xeon).", "r²SCAN single point, 4 runs (5 atoms): from 7 s (243 k-points, light settings) to 16 s (800 k-points) on 4 vCPUs (AMD EPYC), summing to 41 s.", "r²SCAN relaxation (5 atoms, 288 k-points, 5 steps): 18 s on 4 vCPUs (AMD EPYC).", "r²SCAN single point with band energies (5 atoms, 400 k-points, bands at 153 k-points): 20 s on 4 vCPUs (AMD EPYC).", "r²SCAN single point with density of states (5 atoms, 147 k-points, 1,176-point k-mesh for the density of states): 14 s on 4 vCPUs (AMD EPYC).", "r²SCAN+SOC single point with density of states (5 atoms, 147 k-points, 1,176-point k-mesh for the density of states): 19 s on 16 vCPUs (AMD EPYC).", "Together these used 12 vCPU-minutes."]}}